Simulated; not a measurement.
{"formula": "BiCuNiS3", "space_group": "P2_12_12_1", "property": "band gap under pressure", "method": {"name": "r²SCAN, from cells of slightly less and more volume with the shape and atoms relaxed, at 0 K", "program": "dft", "known_error": "In our tests of r²SCAN on nine mostly stiff crystals without moments, the gap's dE/d ln V was on average 1.0 eV from the measured one and its dE/dP 7 meV per GPa, though a soft crystal's error per GPa can be many times that."}, "notes": ["The slopes leave out spin–orbit coupling, which can change them.", "The remaining notes are on the crystal's structure and ground state.", "r²SCAN puts Cu's and Ag's filled d levels too high, so such a compound's gap is typically 0.6 to 1.1 eV too narrow, and can close."], "caution": "Some of these results are doubtful; see the notes after them.", "values": {"gap_slope_with_pressure_meV_per_GPa": 3.9, "gap_slope_with_log_volume_eV": -0.24, "least_direct_gap_slope_with_log_volume_eV": -0.37, "hydrostatic_bulk_modulus_GPa": 60.2}, "structure": {"cell": {"a": 4.906, "b": 7.554, "c": 12.365}, "sites": [["Bi", "4a", 0.0765, 0.1217, 0.1333], ["Cu", "4a", 0.0185, 0.1205, 0.4371], ["Ni", "4a", 0.0046, 0.6302, 0.7494], ["S", "4a", 0.2147, 0.3791, 0.7035], ["S", "4a", 0.222, 0.6348, 0.9069], ["S", "4a", 0.2236, 0.1242, 0.9067]], "relaxed_in": "r²SCAN", "starting_structure": "a calculated one from the Open Quantum Materials Database"}, "ground_state": {"method": "r²SCAN", "program": "dft", "energy_above_hull_meV_per_atom": 0, "band_gap_eV": 0.45, "band_gap_with_spin_orbit_eV": 0.4, "magnetic_order": "none"}, "notes_on_the_results": {"notes": ["With 2% less and more volume (steps of 0.02 in ln V), and the shape and atoms relaxed, the pressure changes by +1.28 and −1.13 GPa, which is a bulk modulus of 60.2 GPa. Each 1% of volume changes a by 0.54%, b by 0.28% and c by 0.17%.", "The r²SCAN gap changes by +7 meV when squeezed and by −3 meV when stretched, so dE/d ln V is −0.24 eV and dE/dP is 3.9 meV per GPa. The two sides differ, so that slope is rough.", "The least direct gap changes by +9 meV when squeezed and by −6 meV when stretched, so its dE/d ln V is −0.37 eV and its dE/dP is 6.2 meV per GPa.", "A slope of under 1 eV in the volume is within the method's error, so even its sign is unsure.", "The remaining notes are on the crystal's structure and ground state.", "The ground state's band edges weren't searched for again with spin–orbit coupling, so its gap with that may be too wide."]}, "run_times": {"this_property": ["r²SCAN relaxation in a fixed cell, 6 runs (24 atoms, 96 k-points): from 39 s to 62 s (both of those: 4 steps) on 16 vCPUs, summing to 5.1 min.", "r²SCAN single point with band energies, 3 runs (24 atoms, bands at 27 k-points): from 22 s (60 k-points) to 36 s (48 k-points) on 16 vCPUs, summing to 82 s.", "Together these used 1.7 vCPU-hours."]}}